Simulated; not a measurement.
{"molecule": "AgCp", "what": "The cross section and rate for the ionisation of (cyclopentadienyl)silver by electrons, with its polarisability, in the gas", "formula": "C5H5Ag", "ligands": {"Cp": "cyclopentadienyl"}, "about": "Each species is calculated as one molecule in vacuum, in its lowest form found. Molecules are chosen to fill series, and some have never been made.", "series": ["The ions of MCp, in the gas", "The ions of AgX, in the gas"], "method": {"structure": "The lowest form found of the neutral, a singlet, from starts that the learned potential OrbMol-v2 proposed. It was relaxed in ωB97X-D3(BJ), in PySCF.", "cross_section": "The binary-encounter-Bethe (BEB) model of Kim and Rudd (Phys. Rev. A 50, 3954), a formula with no fitted constant, on the binding and kinetic energies of Hartree–Fock orbitals from PySCF 2.15.1. Those are in def2-TZVP. The level with the largest share (100%) of the orbital that ωB97X-D3(BJ)'s ion lacks is moved to ωB97M-V's vertical ionisation energy, as is any that lies above that, and the others keep Hartree–Fock's energies, which are often too deep. The rates depend strongly on those levels, so they're rougher than the peak. It's the total over all the ions that a collision gives, but leaves out excitation followed by autoionisation. Orbitals of like energies are listed together. Atoms beyond Ne have that basis uncontracted, and SBKJC core potentials, after Huo and Kim (Chem. Phys. Lett. 319, 576). Ionisation from those cores is left out.", "on_G₀W₀'s_levels": "The same sum, on ωB97X-D3(BJ)'s orbitals in that basis, with their binding energies from PySCF's G₀W₀ (density-fitted, by analytic continuation), and with no level moved. Each estimates a band of the photoelectron spectrum, without spin–orbit coupling, though beyond about 20 eV a real band often breaks up into satellites. Levels that DFT puts deeper than 40 eV only keep DFT's energies, and are marked so. A level's make-up is Löwdin's, in the free atoms' orbitals.", "dipole_and_polarisability": "ωB97M-V without its VV10 term, in PySCF, with all electrons in x2c-TZVPPall and diffuse functions. The polarisability is the electronic part alone, from the dipole in small static fields."}, "checks_against_measurements": ["On 1 measured peak cross section of a transition metal's compound, BEB on Hartree–Fock's levels is off by 0.30 Å² (2.0%), but that is too few to judge. BEB on G₀W₀'s levels is off by 9.7%.", "The rates, and the cross sections away from the peak, aren't checked.", "On 23 measured first photoelectron bands of transition metals' compounds (mostly closed shells), G₀W₀ is off by a mean of 0.25 eV (2.6%) and at most 0.7 eV, which passes the limit of 5% that was set beforehand. Their deeper levels aren't checked.", "On 16 measured polarisabilities (of hydrides, halides, three metallocenes and OsO4), ωB97M-V is off by a mean of 0.31 Å³ (3.6%), which passes the limit of 6% that was set beforehand, as do its trends. It had no case like this one, so this counts as unchecked."], "vertical_ionisation_energy_eV": {"ωB97M-V": 7.4, "PBE0-D3(BJ)": 7.41, "r²SCAN-D4": 7.4, "B2GP-PLYP-D3(BJ)": 7.49, "CCSD(T)": 7.55}, "Hartree–Fock_orbitals_[binding_eV,kinetic_eV,electrons]": [[7.3, 29.8, 4, "moved to the ionisation energy"], [12.7, 33.3, 2], [13.0, 43.1, 2], [13.4, 37.2, 2], [13.5, 50.8, 2], [14.0, 38.4, 2], [14.7, 91.0, 6], [15.0, 82.7, 2], [15.4, 66.9, 2], [18.2, 26.6, 2], [19.2, 35.9, 4], [25.0, 41.0, 4], [30.5, 38.2, 2], [75.1, 75.6, 6], [116.8, 50.5, 2], [304.5, 435.9, 10]], "BEB_cross_section_Å²": {"8 eV": 0.335, "10 eV": 1.49, "12 eV": 2.49, "15 eV": 4.17, "20 eV": 7.59, "30 eV": 12.4, "50 eV": 16.3, "70 eV": 17.1, "100 eV": 16.6, "200 eV": 13.3, "500 eV": 7.95, "1000 eV": 4.86}, "its_peak": {"eV": 72, "Å²": 17.1}, "BEB_rate_coefficient_for_Maxwellian_electrons_m³_per_s": {"kT = 2 eV": {"value": 1.5e-15, "with_the_methods'_highest_and_lowest_ionisation_energies": [1.3e-15, 1.5e-15]}, "kT = 3 eV": {"value": 7.4e-15, "with_the_methods'_highest_and_lowest_ionisation_energies": [6.9e-15, 7.4e-15]}, "kT = 5 eV": {"value": 3.3e-14, "with_the_methods'_highest_and_lowest_ionisation_energies": [3.2e-14, 3.3e-14]}, "kT = 10 eV": {"value": 1.4e-13, "with_the_methods'_highest_and_lowest_ionisation_energies": [1.3e-13, 1.4e-13]}}, "on_G₀W₀'s_levels": {"G₀W₀_levels_[binding_eV,kinetic_eV,electrons,make-up]": [[7.5, 32.7, 4, "90% C 2p"], [11.7, 66.0, 2, "57% Ag 4d, 37% C 2p"], [11.8, 54.6, 2, "58% C 2p, 28% Ag 4d"], [12.1, 36.2, 2, "74% C 2p"], [12.1, 53.5, 2, "56% C 2p, 28% Ag 4d"], [12.6, 82.6, 6, "84% Ag 4d"], [12.8, 54.9, 2, "47% C 2p, 34% Ag 4d"], [13.1, 60.1, 2, "48% Ag 4d, 37% C 2p"], [13.6, 48.3, 2, "53% C 2p, 36% Ag 4d"], [16.6, 26.6, 2, "57% C 2p, 30% H 1s"], [17.1, 36.6, 4, "48% C 2p, 24% C 2s"], [21.4, 41.8, 4, "55% C 2s, 29% C 2p"], [25.7, 38.8, 2, "66% C 2s, 23% C 2p"], [65.6, 76.1, 6, "100% Ag 4p", "DFT's"], [103.3, 51.5, 2, "99% Ag 4s", "DFT's"], [278.7, 435.4, 10, "99% C 1s", "DFT's"]], "BEB_cross_section_Å²": {"8 eV": 0.272, "10 eV": 1.34, "12 eV": 2.31, "15 eV": 4.76, "20 eV": 8.75, "30 eV": 14.2, "50 eV": 18.5, "70 eV": 19.3, "100 eV": 18.7, "200 eV": 15.0, "500 eV": 8.9, "1000 eV": 5.43}, "its_peak": {"eV": 72, "Å²": 19.3}, "BEB_rate_coefficient_for_Maxwellian_electrons_m³_per_s": {"kT = 2 eV": 1.4e-15, "kT = 3 eV": 7.7e-15, "kT = 5 eV": 3.7e-14, "kT = 10 eV": 1.5e-13}, "agreement": "Its first level, at 7.42 eV, is within 1% of ωB97M-V's vertical ionisation energy. Its peak is 13% above that on Hartree–Fock's levels, and its rate at kT = 3 eV is 4% above theirs."}, "in_ωB97M-V": {"dipole_moment_D": 4.48, "mean_polarisability_Å³": 13.5}, "atoms_in_ωB97X-D3(BJ)_Å": "Ag 0.000 0.000 0.000; C -0.425 2.970 1.061; C -1.234 1.882 1.368; C -0.395 0.860 1.966; C 0.947 1.409 2.015; C 0.907 2.681 1.456; H -0.755 3.884 0.583; H -2.308 1.817 1.255; H -0.758 0.063 2.604; H 1.800 0.926 2.473; H 1.757 3.339 1.330", "run_times": ["ωB97X-D3(BJ) relaxations of a neutral species, with its vibrations, and its single points in four functionals and with spin–orbit coupling, and its ions at that structure, its Hartree–Fock orbitals and its dipole in small fields, in PySCF (11 atoms): 897 s on 8 vCPUs (AMD EPYC).", "ωB97X-D3(BJ) single points of a neutral and its cation, with the neutral's Hartree–Fock orbitals and G0W0 levels, in PySCF (11 atoms): 67 s on 4 vCPUs (AMD EPYC)."]}